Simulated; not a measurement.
{"step": "SiCH3* → CH3* + Si*", "face": "η₂-CuAl(001)", "about": "Part of a network of reactions for the thermal atomic layer deposition of CuAl on itself. The slab was cut from the crystal at rev-vdW-DF2's lattice (a = 12.064, b = 4.085, c = 6.914 Å), and is 11.3 Å thick, with its lowest 70% of atoms held and Al and Cu outermost. That cell is monoclinic, with β = 124.9°. In rev-vdW-DF2 it had the lowest surface energy of 43 endings of 6 low-index faces that aren't polar, each in its smallest cell, at chemical potentials midway between those of the film's equilibria with its two neighbouring solids. In rev-vdW-DF2's tests of this slab with Cl, CO and an adatom, a finer k-mesh than the energies' moved an energy of adsorption by up to 0.02 eV (1.6%), a wider cell (where the site was the same) by 0.01 eV (1.1%), and more held layers by 0.05 eV (3.6%), where the percentages are of those energies' mean size. The film is taken to be this form of the crystal, though it may grow in another, or be amorphous.", "method": "Plane-wave PAW DFT in our DFT code. rev-vdW-DF2 made the structures and vibrations, from starts that learned potentials proposed, and r²SCAN+rVV10, optB88-vdW and RPBE are single points on those structures. optB88-vdW is close kin to rev-vdW-DF2, so their agreement shows little, and RPBE has no dispersion, so it binds large fragments too weakly. A star marks what is adsorbed. Each fragment is alone in its cell on a clean face, where a film that grows is crowded and rough. Energies are electronic, with no zero-point energy unless they say so. The slab is Al60Cu55, with its lowest 80 atoms held, in a cell of 1.23 nm² by 27.5 Å, with a dipole correction. Its k-mesh is 2×2 shifted for structures and 3×3 shifted for energies, which are extrapolated from a Gaussian smearing of 0.2 eV. Each energy had a search for lower electronic states. rev-vdW-DF2's also tested for a magnet, and the other methods have spin only where it found one. Wavenumbers are with the slab held still, so by the reduced mass the stretch of a bond to one of its atoms is too low, by up to about half where that atom is much the lighter. Reactants and products are each at their lowest found, and apart, from runs that aren't among those timed here. Atoms count as bonded within 1.22 times the sum of their covalent radii plus 0.1 Å, and hollows of different stacking aren't told apart.", "search": "The learned potential PET-MAD began 18 scans and 40 guesses with the bonds half made, and refined the lowest, which it also tried at 24 other places. Another learned potential climbed from 32 copies of the lowest tops. DFT tried 2 of the lowest paths, and a lower one may exist. Moves between sites and conformers are taken to be faster than the step. One calculator jumped between all these structures, which is the likely cause of any warning on its trajectory's energy.", "known_errors": ["Against 15 barriers of small molecules on Ru, Rh, Ir and NiAl, derived from measurements (three are those of functionals that match molecular beams, one of them RPBE), the mean absolute error was 0.41 eV (46% of the mean size) in rev-vdW-DF2, 0.50 (55%) in r²SCAN+rVV10, 0.35 (39%) in optB88-vdW and 0.16 (18%) in RPBE. On average rev-vdW-DF2 put the 7 from the gas 0.56 eV (77%) too low, the 5 splittings on the surface 0.29 eV (31%) too low and the 3 recombinations 0.28 eV (22%) too high. In rev-vdW-DF2, 29 differences between them of over 0.2 eV (0.87 on average) were 58% off, and 86% had the right sign. So rev-vdW-DF2 missed our pass mark (0.2 eV and 25%, with differences under 50% off and 85% right in sign). RPBE met it. Trends between faces are barely tested. No measured case had a halogen, a precursor or a large ligand, or was on Mo or a silicide.", "A random 162 steps were searched again on PET-MAD alone, about three times as hard and from another seed. In rev-vdW-DF2 its top was over 0.1 eV lower (about 14% of a typical barrier) in 24, and that much higher in 11. Only 10 of the lower ones were converged saddles that lead to the products, and those were at most 0.5 eV lower.", "As a test of the program alone, VASP made r²SCAN+rVV10 single points on the same structures for 1099 steps of smaller fragments without spin. Its barriers differed from our DFT code's by a mean 0.004 eV (0.6% of their mean size), and by at most 0.03."], "outcome": "The top is a saddle that was converged on DFT's forces, with a negative curvature along its mode. DFT relaxations from its two sides gave the structures before and after it. Those could stop at 0.05 eV/Å, so either may be a shelf and no true minimum.", "top_above_the_reactants_eV": {"rev-vdW-DF2": 0.83, "r²SCAN+rVV10": 0.84, "optB88-vdW": 0.87, "RPBE": 1.02, "range": "0.19 eV, 21% of their mean size (0.04 eV without RPBE)"}, "reaction_energy_eV": {"rev-vdW-DF2": -0.18, "r²SCAN+rVV10": -0.13, "optB88-vdW": -0.23, "RPBE": -0.07, "range": "0.16 eV, 105% of their mean size (0.10 eV without RPBE)", "signs": "agree"}, "rates": {"about": "By transition-state theory, at kT/h over the highest in free energy of the top and the two sides, with no tunnelling, diffusion or count of equivalent paths. Where two fragments meet, a constant is per site, and is to be multiplied by both coverages. The adsorbate's atoms vibrate harmonically on a rigid slab, with imaginary modes and those under 50 cm⁻¹ raised to that, which understates the entropy of what is loosely bound.", "°C": [200, 300, 400], "forward": {"rev-vdW-DF2_zero_point_change_to_the_top_eV": -0.05, "rev-vdW-DF2_prefactor_over_the_top_at_300_°C_per_s": "2.0e+12", "log10_rate_constant_per_s": {"rev-vdW-DF2": [4.0, 5.5, 6.5], "r²SCAN+rVV10": [3.9, 5.4, 6.4], "optB88-vdW": [3.5, 5.1, 6.2], "RPBE": [1.9, 3.8, 5.1], "range": [2.1, 1.7, 1.4], "range_without_RPBE": [0.5, 0.4, 0.3]}}, "backward": {"rev-vdW-DF2_zero_point_change_to_the_top_eV": -0.02, "rev-vdW-DF2_prefactor_over_the_top_at_300_°C_per_s": "2.5e+12", "log10_rate_constant_per_s": {"rev-vdW-DF2": [1.9, 3.7, 5.0], "r²SCAN+rVV10": [2.4, 4.1, 5.4], "optB88-vdW": [0.9, 3.0, 4.4], "RPBE": [1.0, 3.0, 4.4], "range": [1.5, 1.1, 1.0], "range_without_RPBE": [1.5, 1.1, 1.0]}}}, "in_rev-vdW-DF2": {"apart": {"SiCH3*": "Si to 3 Al and 1 Cu", "CH3*": "C to 1 Al", "Si*": "Si to 3 Al and 2 Cu"}, "along_the_path": {"before": {"eV_against_the_top_on_the_structures_mesh": -0.64, "parting_C1–Si5_Å": 1.91, "bonded": "Si to 3 Al and 1 Cu"}, "top": {"eV_against_the_top_on_the_structures_mesh": 0.0, "parting_C1–Si5_Å": 2.4, "bonded": "C to 1 Al; Si to 3 Al and 2 Cu"}, "after": {"eV_against_the_top_on_the_structures_mesh": -0.41, "parting_C1–Si5_Å": 3.34, "bonded": "C to 1 Al; Si to 3 Al and 2 Cu"}}, "at_the_top": {"bonds_to_the_slab_Å": {"C1–Al(s)": [2.15], "Si5–Al(s)": [2.5, 2.57, 2.57], "Si5–Cu(s)": [2.52, 2.55]}, "own_bonds_Å": {"C1–H2": 1.11, "C1–H3": 1.1, "C1–H4": 1.1, "C1–Si5": 2.4}, "bader_charge_e": -1.25, "bader_charges_e": {"C1": -0.68, "H2": 0.02, "H3": 0.02, "H4": 0.03, "Si5": -0.63}, "work_function_eV": {"clean": 4.09, "with_it": 4.1}, "d_band_centre_of_the_bonded_atoms_when_clean_eV": -3.68, "largest_move_of_a_slab_atom_Å": 0.43, "wavenumbers_cm-1": "216i 117 129 170 224 254 349 550 656 1148 1360 1387 2861 2974 3030", "structure_Å": "C1 0.00 0.00 2.26; H2 1.10 0.08 2.36; H3 -0.29 -1.05 2.38; H4 -0.39 0.59 3.10; Si5 -1.94 0.98 1.24; Al(s) 0.35 0.50 0.20; Cu(s) -1.78 0.95 -1.30; Al(s) -3.25 2.77 -0.05; Cu(s) -0.74 2.83 0.03; Al(s) -3.00 -1.03 0.19"}}, "run_times": ["a search for a fragment's poses with the learned potential PET-MAD (120 atoms): 265 s on 16 vCPUs (Intel Xeon).", "a search for a step's saddles with the learned potential PET-MAD (120 atoms): 1,703 s on 16 vCPUs (Intel Xeon).", "rev-vdW-DF2 search for a saddle and its ends in our DFT code, with the learned potential PET-MAD choosing the steps (120 atoms): 1,471 s on 16 vCPUs (AMD EPYC).", "rev-vdW-DF2 relaxation of a slab in our DFT code (115 atoms): 109 s on 16 vCPUs (Intel Xeon).", "rev-vdW-DF2 single point on a slab in our DFT code, with a search for lower electronic states, 3 runs (115 to 120 atoms): 61 to 696 s each on 16 vCPUs (Intel Xeon).", "r²SCAN+rVV10 single point on a slab in our DFT code, with a search for lower electronic states, 2 runs (115 to 120 atoms): 171 to 289 s each on 16 vCPUs (AMD EPYC).", "optB88-vdW single point on a slab in our DFT code, with a search for lower electronic states, 2 runs (115 to 120 atoms): 107 to 266 s each on 16 vCPUs (AMD EPYC, Intel Xeon).", "RPBE single point on a slab in our DFT code, with a search for lower electronic states, 2 runs (115 to 120 atoms): 43 to 105 s each on 16 vCPUs (AMD EPYC, Intel Xeon).", "searches for saddles and their ends with a learned potential, and not DFT (120 atoms): 35 s on one shared H100.", "rev-vdW-DF2 force constants of an adsorbate by finite differences in our DFT code (120 atoms): 1,118 s on 16 vCPUs (Intel Xeon)."]}